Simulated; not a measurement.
{"formula": "Ba3Rh2", "space_group": "R-3", "property": "Bader charges", "method": {"name": "r²SCAN, with Bader's analysis of the density", "program": "our DFT code", "known_error": "In our tests on over 100 crystals, our DFT code's and VASP's mean charges of an element differed by 0.01 e in the median, and by about 0.3 e at most, in perchlorates, where our DFT code's match a calculation with all the electrons."}, "notes": ["Sites are numbered by element in the order of the structure's list, and are given only where an element's atoms differ by 0.05 e or more.", "A Bader charge is not an oxidation state: in a salt it's usually smaller, and in an alloy it also counts how the atoms share the space.", "Our own script averages the atoms' charges, and gives any maximum of the density on a bond between two like atoms of a non-metal or metalloid to those atoms.", "Electrons between the atoms, as in an electride, count as an atom's unless the density has a maximum there."], "structure": {"cell": {"a": 9.684, "c": 17.997}, "sites": [["Ba", "3a", 0, 0, 0], ["Ba", "6c", 0, 0, 0.2054], ["Ba", "18f", 0.0242, 0.2764, 0.5918], ["Rh", "18f", 0.0128, 0.5847, 0.5639]], "relaxed_in": "r²SCAN", "starting_structure": "a calculated one from the Open Quantum Materials Database"}, "values": {"mean_charges_e": {"Ba": 0.97, "Rh": -1.46}, "charges_of_unlike_sites_e": {"Ba1": 0.99, "Ba2": 1.02, "Ba3": 0.95}, "mean_basin_volumes_Å3": {"Ba": 31.6, "Rh": 33.7}}, "ground_state": {"method": "r²SCAN", "program": "our DFT code", "energy_above_hull_meV_per_atom": 63, "magnetic_order": "none"}, "run_times": {"this_property": ["Our DFT code, r²SCAN single point with Bader charges (15 atoms, 175 k-points): 30 s on 16 vCPUs (Intel Xeon)."]}}